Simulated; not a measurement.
{"formula": "Pd4Au2Ga", "space_group": "P1", "property": "Bader charges", "method": {"name": "r²SCAN, with Bader's analysis of the density", "program": "our DFT code", "known_error": "In our tests on over 100 crystals, our DFT code's and VASP's mean charges of an element differed by 0.01 e in the median, and by about 0.3 e at most, in perchlorates, where our DFT code's match a calculation with all the electrons."}, "notes": ["Sites are numbered by element in the order of the structure's list, and are given only where an element's atoms differ by 0.05 e or more.", "A Bader charge is not an oxidation state: in a salt it's usually smaller, and in an alloy it also counts how the atoms share the space.", "Our own script averages the atoms' charges, and gives any maximum of the density on a bond between two like atoms of a non-metal or metalloid to those atoms.", "Electrons between the atoms, as in an electride, count as an atom's unless the density has a maximum there.", "The values leave out spin–orbit coupling."], "values": {"mean_charges_e": {"Pd": -0.1, "Au": -0.15, "Ga": 0.73}, "charges_of_unlike_sites_e": {"Pd1": -0.08, "Pd2": -0.16, "Pd3": -0.13, "Pd4": -0.02, "Pd5": -0.1, "Pd6": -0.1, "Pd7": -0.14, "Pd8": -0.1, "Au1": -0.11, "Au2": -0.2, "Au3": -0.14, "Au4": -0.17}, "mean_basin_volumes_Å3": {"Pd": 15.7, "Au": 17.7, "Ga": 11.6}}, "structure": {"cell": {"a": 5.523, "b": 6.599, "c": 7.129, "alpha": 113.48, "beta": 101.48, "gamma": 103.37}, "sites": [["Pd", "1a", 0, 0, 0], ["Pd", "1a", 0.0223, 0.214, 0.7415], ["Pd", "1a", 0.0944, 0.7669, 0.5744], ["Pd", "1a", 0.2, 0.3318, 0.4469], ["Pd", "1a", 0.2982, 0.8779, 0.2739], ["Pd", "1a", 0.5048, 0.0154, 0.9882], ["Pd", "1a", 0.5831, 0.5748, 0.8655], ["Pd", "1a", 0.7042, 0.3346, 0.4703], ["Au", "1a", 0.4071, 0.4373, 0.1544], ["Au", "1a", 0.6036, 0.7739, 0.5909], ["Au", "1a", 0.8051, 0.9017, 0.2959], ["Au", "1a", 0.9033, 0.4393, 0.1336], ["Ga", "1a", 0.1052, 0.6293, 0.851], ["Ga", "1a", 0.4649, 0.1494, 0.6822]], "relaxed_in": "r²SCAN", "starting_structure": "a calculated one from the Alexandria database"}, "ground_state": {"method": "r²SCAN", "program": "our DFT code", "energy_above_hull_meV_per_atom": 44, "magnetic_order": "none"}, "run_times": {"this_property": ["Our DFT code, r²SCAN single point with Bader charges (14 atoms, 432 k-points): 2.4 min on 16 vCPUs (Intel Xeon)."]}}